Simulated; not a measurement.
{"formula": "Y2Ti2O5Se2", "space_group": "I4/mmm", "property": "lattice thermal conductivity", "of": {"temperature_K": 600}, "method": {"name": "the phonons' Boltzmann equation with three-phonon, four-phonon and isotope scattering, and wave-like tunnelling between branches, on forces from r²SCAN", "program": "The DFT code, phono3py 4.13 and FourPhonon 1.3, with our own scripts for the force constants", "known_error": "In our test of r²SCAN near 300 K on 7 crystals with such strongly damped phonons, it was typically a factor of 1.4 from the measured value, and mostly too low."}, "notes": ["The crystal is taken as perfectly ordered, and any mixing of its elements on one kind of site, as in a solid solution, would usually lower the conductivity, and greatly if their masses differ widely.", "The conductivity is a mean over directions, for the perfect lattice as it is at 0 K, whether or not that survives to this temperature.", "The force constants were fitted to the forces in 80 randomly displaced supercells, with Born charges found by perturbation theory with r²SCAN.", "The strongest bonds set the cubic forces' share, which says little of a loosely held atom.", "The carriers' medians are weighted by the heat that each mode carries, and that of the free path needn't be the product of the other two. These medians follow whichever modes still carry the heat, so more scattering can raise them.", "The carriers' speed along a direction is only its part that way, and the figures that name no direction are of the mean.", "Branches are counted from the lowest at each wavevector.", "The phonons' mesh has 726 wavevectors, and a listed mode's share of the heat is that of all its equivalent wavevectors together. The modes nearest Γ also stand for the longer waves that the mesh misses, so their shares, and those of the lowest frequencies, depend on the mesh. The four-phonon rates are sampled at random, so the lifetime and share of a mode that is scattered mostly that way can be far off.", "Tunnelling between branches is in the conductivity, and is left out of the shares of the heat and of the medians.", "An element's sites are numbered in the order in which the structure lists them.", "Wavevectors q are in the reciprocal axes of the conventional cell."], "caution": "Some of these results are doubtful; see the notes after them.", "structure": {"cell": {"a": 3.797, "c": 24.133}, "sites": [["Y", "4e", 0, 0, 0.3439], ["Ti", "4e", 0, 0, 0.0745], ["O", "2a", 0, 0, 0], ["O", "8g", 0, 0.5, 0.0936], ["Se", "4e", 0, 0, 0.201]], "relaxed_in": "r²SCAN", "starting_structure": "a calculated one from the Alexandria database"}, "values": {"conductivity_W_per_m_K": 3.0, "conductivity_by_axis_W_per_m_K": {"a": 3.7, "b": 3.7, "c": 1.6}, "isotopically_pure_conductivity_W_per_m_K": 3.1, "conductivity_in_100_nm_grains_W_per_m_K": 2.7, "conductivity_by_axis_within_one_100_nm_grain_W_per_m_K": {"a": 3.4, "b": 3.4, "c": 1.2}, "frequency_below_which_heat_is_carried_in_100_nm_grains_cm-1": {"50%": 102, "90%": 352}, "percent_of_heat_by_the_lowest_three_branches_in_100_nm_grains": 39, "lattice_thermal_diffusivity_mm2_per_s": 1.2, "isochoric_heat_capacity_MJ_per_m3_K": 2.48, "heat_carriers": {"median_free_path_nm": 5.2, "median_speed_km_per_s": 2.9, "median_lifetime_ps": 2.0, "percent_of_heat_capacity_that_carries_half_the_heat": 2.6}, "heat_carriers_along_the_best_direction": {"median_speed_km_per_s": 2.4, "median_lifetime_ps": 1.7, "percent_of_heat_capacity_that_carries_half_the_heat": 2.4}, "heat_carriers_along_the_worst_direction": {"median_speed_km_per_s": 2.6, "median_lifetime_ps": 12, "percent_of_heat_capacity_that_carries_half_the_heat": 0.05}, "frequency_below_which_heat_is_carried_cm-1": {"50%": 86, "90%": 341}, "percent_of_heat_by_frequency_cm-1": {"0 to 50": 27, "50 to 100": 29, "100 to 150": 12, "150 to 200": 8, "200 to 250": 3, "250 to 300": 7, "300 to 350": 4, "350 to 400": 4, "400 to 450": 2, "over 450": 4}, "percent_of_heat_by_branch": {"1": 19, "2": 16, "3": 12, "4": 6, "5": 9, "6": 5, "7 to 33": 34}, "modes_that_carry_the_most_heat": [{"branch": 2, "at": "q = (1/11, 0, 1/3)", "equivalent_wavevectors": 8, "frequency_cm-1": 39, "speed_km_per_s": 4.1, "lifetime_ps": 9.2, "percent_of_heat": 3.0}, {"branch": 2, "at": "q = (0, 0, 1/3)", "equivalent_wavevectors": 2, "frequency_cm-1": 14, "speed_km_per_s": 2.9, "lifetime_ps": 120, "percent_of_heat": 2.8}, {"branch": 1, "at": "q = (0, 0, 1/3)", "equivalent_wavevectors": 2, "frequency_cm-1": 14, "speed_km_per_s": 2.9, "lifetime_ps": 120, "percent_of_heat": 2.8}, {"branch": 1, "at": "q = (1/11, 0, 0)", "equivalent_wavevectors": 4, "frequency_cm-1": 25, "speed_km_per_s": 3.3, "lifetime_ps": 19, "percent_of_heat": 2.5}, {"branch": 2, "at": "q = (1/11, 0, 0)", "equivalent_wavevectors": 4, "frequency_cm-1": 36, "speed_km_per_s": 4.3, "lifetime_ps": 11, "percent_of_heat": 2.3}, {"branch": 1, "at": "q = (1/11, 0, 1/3)", "equivalent_wavevectors": 8, "frequency_cm-1": 24, "speed_km_per_s": 2.9, "lifetime_ps": 12, "percent_of_heat": 2.1}, {"branch": 3, "at": "q = (1/11, 0, 1/3)", "equivalent_wavevectors": 8, "frequency_cm-1": 56, "speed_km_per_s": 5.2, "lifetime_ps": 3.6, "percent_of_heat": 2.0}, {"branch": 3, "at": "q = (1/11, 0, 0)", "equivalent_wavevectors": 4, "frequency_cm-1": 54, "speed_km_per_s": 6.0, "lifetime_ps": 4.2, "percent_of_heat": 1.9}], "heat_capacity_weighted_anharmonic_linewidth_percent_of_frequency": 7.6, "cubic_forces_at_classical_thermal_displacements_percent_of_harmonic": 23, "four_phonon_percent_of_heat_carrying_phonons_scattering": 15, "tunnelling_percent_of_conductivity": 20}, "ground_state": {"method": "r²SCAN", "program": "dft", "energy_above_hull_meV_per_atom": 0, "magnetic_order": "none"}, "notes_on_the_results": {"notes": ["The conductivity would be 16% higher without four-phonon scattering, and 2% lower in the relaxation-time approximation.", "Our own correction for the longest sound waves, which phono3py's mesh samples poorly, gives 6% of the conductivity.", "The grains' walls are taken to scatter every phonon. The conductivity in grains includes 0.61 W/(m K) of tunnelling, which was calculated again with the walls' scattering added to the modes' widths. The values by axis within one grain include tunnelling.", "Tunnelling isn't calculated again for the mean values without four-phonon scattering and with one isotope of each element, but is held at 0.61 W/(m K).", "By the fitted force constants, the lowest optical mode at Γ is 59 cm⁻¹, moving the atoms mostly perpendicular to c, with 43% of its kinetic energy on Y, 28% on Se, 17% on Ti and 12% on O (12% on O2); and the lowest mode of the waves that double the cell, at the zone-boundary point q = (0, 0, 1), is 34 cm⁻¹, moving the atoms mostly along c, with 40% of its kinetic energy on Y, 23% on Se, 20% on Ti and 17% on O (14% on O2). Under 40 cm⁻¹ the fit can be off by tens of cm⁻¹, and can hide a weak instability. A mode can be low because its atoms are heavy, so these shares needn't show which atom is held most loosely.", "At 600 K its phonons are strongly damped. Heat then also shifts their frequencies, which is left out, and can change the value by a third or more.", "The fitted force constants give no imaginary phonon.", "Its harmonic spectrum, by frozen waves, leaves it unsettled whether any mode is imaginary.", "The remaining notes are on the crystal's structure and ground state.", "At its size, the gap in r²SCAN is typically 20 to 40% too narrow, by our tests, and can be under half the real one."]}, "run_times": {"this_property": ["Drawing of randomly displaced supercells: 1 s on 4 vCPUs (Intel Xeon).", "r²SCAN single point, 70 runs: from 8 s (44 atoms, 12 k-points) to 26 s (55 atoms, 18 k-points) on 16 vCPUs (AMD EPYC), summing to 15 min.", "r²SCAN single point, 14 runs (33 atoms, 12 k-points): 21 to 26 s each on 4 vCPUs (AMD EPYC), summing to 5.7 min.", "r²SCAN DFPT permittivity and Born charges with their ground state (11 atoms, 200 k-points, further k-points of its own for the field's response): 31 s on 16 vCPUs (AMD EPYC).", "phono3py and FourPhonon, phonon Boltzmann transport with three-phonon scattering and randomly sampled four-phonon processes, after a fit of force constants to given forces (11 atoms, 726 three-phonon q-points): 3.8 min on 16 vCPUs (AMD EPYC).", "Together these used 5.6 vCPU-hours."]}}